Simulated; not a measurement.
{"formula": "W2MoSe6", "space_group": "P-6m2", "property": "point defect", "of": {"defect": "interstitial W"}, "method": {"name": "HSE06 supercell at one k-point, with the atoms held where r²SCAN+rVV10 left them after a search in PBEsol, and corrected for its size", "program": "VASP 6.6.1, with our DFT code for the band gap and the permittivities, and pydefect 0.10.1 for the correction"}, "notes": ["Charges from +4 to −2 were calculated, in a supercell of 81 atoms whose images lie 9.9 Å apart. There, at one mean-value k-point, away from Γ, VASP relaxed 23 defect structures with PBEsol, and then, with r²SCAN+rVV10, the best at each charge that the defect held. A relaxation stops, often at its first step in the second functional, once it is predicted to gain under 4 meV more in the first or 8 meV in the second, and that gain is counted. One that runs out of steps may have up to 50 meV left. The size correction (after Kumagai and Oba) uses a static permittivity of 5.6 to 14.7 by axis.", "Where W has a partly filled d or f shell, its levels are less sure, since its structures and spins come from semilocal functionals, and a hybrid too can misplace such a shell.", "Each charge's spin was chosen at a k-point that splits degenerate levels, and in PBEsol unless another came close there, so a higher one may be the true one. Only its likeliest places were calculated, so a lower one may have been missed. Only the nearest neighbours are listed, so longer bonds may be left out.", "The remaining notes are on the crystal's structure and ground state.", "The gap in r²SCAN+rVV10 is typically 20 to 30% too narrow, by our tests."], "caution": "Some of these results are doubtful; see the notes after them.", "structure": {"cell": {"a": 3.301, "c": 20.302}, "sites": [["W", "2g", 0, 0, 0.3232], ["Mo", "1c", "1/3", "2/3", 0], ["Se", "2g", 0, 0, 0.0817], ["Se", "2h", "1/3", "2/3", 0.2412], ["Se", "2h", "1/3", "2/3", 0.4052]], "relaxed_in": "r²SCAN+rVV10", "starting_structure": "a calculated one from the Alexandria database"}, "values": {"host_band_gap_eV": 1.53, "stable_charges": [3, 2, 1, 0], "transition_levels": [{"charges": "+3/+2", "above_valence_band_eV": 0.73, "below_conduction_band_eV": 0.81}, {"charges": "+2/+1", "above_valence_band_eV": 1.03, "below_conduction_band_eV": 0.5}, {"charges": "+1/0", "above_valence_band_eV": 1.12, "below_conduction_band_eV": 0.41}]}, "ground_state": {"method": "r²SCAN+rVV10", "program": "our DFT code", "energy_above_hull_meV_per_atom": 11, "magnetic_order": "none"}, "notes_on_the_results": {"notes": ["VASP then ran HSE06 on four of the defect's structures and on the perfect cell, with the atoms held. Those are the states that were stable in r²SCAN or might become so, with any other spin that lay lowest in PBEsol but that neither of the two could hold, and the hybrid hasn't tested any other charge. The valence-band top is the perfect cell's highest level, moved by r²SCAN's step from its k-point to the true top, and the gap of 1.5 eV is HSE06's by our DFT code. These values leave out spin–orbit coupling, which narrows the ground state's gap by 0.08 eV.", "As the Fermi level rises through the gap, the defect's charge goes from +3 to +2, then +1, then 0. (+3/+2) lies 0.73 eV above the valence-band top and 0.81 eV below the conduction-band bottom. (+2/+1) lies 1.03 eV above the valence-band top and 0.50 eV below the conduction-band bottom. (+1/0) lies 1.12 eV above the valence-band top and 0.41 eV below the conduction-band bottom. No negative state was found to be stable in the gap.", "Counting from the valence-band top, the study from r²SCAN+rVV10's energies, in the same gap, has (+3/+2) at 0.66 eV; (+2/+1) at 0.94 eV; (+1/0) at 0.94 eV.", "At a charge of +3, with three unpaired electrons and 79% of the atoms' spin on one W, it has 6 Se at 2.63 Å. At a charge of +2, with two unpaired electrons and 74% of the atoms' spin on one W, it has 6 Se at 2.60 Å. At a charge of +1, with one unpaired electron and 65% of the atoms' spin on one W, it has 6 Se at 2.57 Å. At a charge of 0, it has 6 Se at 2.56 Å.", "The charge +1 is stable by only 0.05 eV, which is within this method's error, so it may not be stable at all.", "The remaining notes are on the crystal's structure and ground state.", "The crystal lies 11 meV per atom above another structure of this formula, one from our own calculations in space group Cmcm."], "on_the_method": {"known_error": "This sort of defect wasn't checked systematically, but donors' levels deeper than 0.1 eV were 0.3 eV from measured ones on average, and anion vacancies' 0.5 eV."}}, "run_times": {"this_property": ["Our DFT code, r²SCAN single point, 2 runs (9 atoms): 13 s (98 k-points) and 17 s (242 k-points) on 4 vCPUs (AMD EPYC).", "Our DFT code, r²SCAN single point with band energies, 2 runs (9 atoms, 98 k-points): 18 s (bands at 23 k-points) and 23 s (bands at 47 k-points) on 4 vCPUs (AMD EPYC).", "Our DFT code, HSE06 single point with band energies (9 atoms, 128 k-points, bands at 3 k-points): 95 s on 16 vCPUs (Intel Xeon).", "Our DFT code, r²SCAN single point with band energies (9 atoms, 162 k-points, bands at 4 k-points): 18 s on 4 vCPUs (Intel Xeon).", "Our DFT code, r²SCAN DFPT Γ-point phonons, permittivity and Born charges with their ground state (9 atoms, 200 k-points, further k-points of its own for the field's response): 99 s on 16 vCPUs (Intel Xeon).", "pydefect, finite-size charge corrections, 30 runs: 2 to 3 s each on 4 vCPUs, summing to 77 s.", "Its runs, timed or not, include those on the perfect crystal, and the semilocal search for the defect's structures."]}}